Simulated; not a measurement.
{"formula": "CuInSn2", "space_group": "R3m", "property": "electric field gradients and quadrupole couplings", "method": {"name": "r²SCAN", "program": "dft", "known_error": "In our tests on 74 crystals, 83 quadrupole couplings of various elements lay typically 10% from the measured ones, and within 25% four times in five, though small ones can be far off."}, "notes": ["The gradients are for atoms at rest. Vzz is the tensor's principal value of largest size. A coupling is the size of eQVzz/h, for the isotope's tabulated quadrupole moment Q (Stone, IAEA, INDC(NDS)-0833, 2021). A site's number counts its element's sites in the structure's order.", "Spin–orbit coupling is left out, which can move the gradients at and beside In and Sn. In our tests it moved some heavy elements' by next to nothing, and Bi's in Bi₂Se₃ by over half.", "The remaining notes are on the crystal's structure and ground state.", "r²SCAN puts grey tin, the reference for Sn, about 0.1 eV per atom too far below white tin, the metal (against the real difference in Mehl et al., arXiv:2010.07168). So a metal's formation energy can be about 0.1 eV too high for each Sn atom, as our fit to measured intermetallics also finds, with a wide scatter. That changes its energy above the hull only where elemental Sn is a competing phase."], "caution": "Some of these results are doubtful; see the notes after them.", "structure": {"cell": {"a": 4.219, "c": 18.932}, "sites": [["Cu", "3a", 0, 0, 0], ["In", "3a", 0, 0, 0.1581], ["Sn", "3a", 0, 0, 0.3856], ["Sn", "3a", 0, 0, 0.6029]], "relaxed_in": "r²SCAN", "starting_structure": "a calculated one from the Alexandria database"}, "values": {"sites": {"Cu": {"Vzz_1e21_V_per_m2": 1.92, "asymmetry": 0.0, "Vzz_axis": "along c", "isotope": "63Cu", "quadrupole_coupling_size_MHz": 10.2, "highest_NQR_line_MHz": 5.12}, "In": {"Vzz_1e21_V_per_m2": -7.14, "asymmetry": 0.0, "isotope": "115In", "quadrupole_coupling_size_MHz": 133, "highest_NQR_line_MHz": 22.2}, "Sn1": {"Vzz_1e21_V_per_m2": 4.8, "asymmetry": 0.0}, "Sn2": {"Vzz_1e21_V_per_m2": 4.8, "asymmetry": 0.0}}}, "ground_state": {"method": "r²SCAN", "program": "dft", "energy_above_hull_meV_per_atom": 131, "magnetic_order": "none"}, "notes_on_the_results": {"notes": ["By Löwdin's projections, Cu's d orbitals hold 9.72 electrons, and dxy + dx²−y² − (dxz + dyz)/2 − dz² is −0.04, with z along the axis of Vzz. These counts move charge from anions to cations, so they compare only between sites with like neighbours, and to about 0.03 electron. A positive imbalance makes Vzz more positive, but uneven p orbitals, which aren't counted, often outweigh it.", "At In, Sn1 and Sn2, a coarser mesh of k-points may change the gradient by up to a quarter, or by 0.04 × 10²¹ V/m² where it is small."]}, "run_times": {"this_property": ["r²SCAN single point with electric field gradients, 2 runs (4 atoms): 16 s (5,324 k-points) and 27 s (10,976 k-points) on 16 vCPUs (AMD EPYC).", "r²SCAN single point (4 atoms, 2,560 k-points): 26 s on 4 vCPUs (AMD EPYC).", "Together these used 13 vCPU-minutes."]}}